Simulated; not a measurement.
{"material": "amorphous Hf₅₃Lu₃₀Y₁₇ oxide", "family": "amorphous high-κ oxides", "design": {"base": "Hf", "second": "Lu", "second_percent": 30, "third": "Y", "third_percent": 17, "fourth": null, "fourth_percent": 0, "nitrogen": 0}, "nominal_atomic_percent": {"Hf": 19.17, "Lu": 10.85, "O": 63.83, "Y": 6.15}, "method": "The learned potential PET-MAD-S 1.6 cooled 6 melts of about 100 atoms (starting temperature 4200 to 4400 K) at 93 to 97 K/ps, with its pressure corrected to DFT's, to 45% of their starting temperature, and then to 300 K in a few ps. r²SCAN+rVV10 then relaxed each glass's atoms and volume at 0 K. Springs kept the hot anions from pairing. So fast a quench leaves more disorder than a real glass has, and the composition may really crystallise or unmix. VASP then calculated the cells in r²SCAN+rVV10 at one k-point, without spin. A cell counts as relaxed if no force is over 0.15 eV/Å. A learned potential proposes how the ions follow a strain or a field, and directions in which it slides are pinned. That can leave one cell's modulus a fifth too high. The moduli are Voigt's averages, an upper bound. Neighbours are counted within 1.32 times the cation's usual distance to its three nearest anions, and their means are over the cations. The mean bond length averages each kind of bond's median. The formation energy is from the elements' crystals and molecules, whose runs had their own cutoff and k-meshes, with no correction. The electrons' responses are plain r²SCAN's. The spectrum is of independent electrons on a finer mesh, with the empty bands raised by HSE06's shift. Tauc's line is fitted where α is 30,000 to 200,000 per cm, and no gap is given where it ends well below the cells' lowest transitions. The index is at 633 nm, from ε∞ in a finite field, with that spectrum's dispersion.", "check_against_measurements": {"summary": "Against measurements on dense films and bulk glasses of oxides and oxynitrides, this method's mean error, and its root-mean-square error in a change, were: density 1% low and 5% (45 cases); Young's modulus 18% low and 21% (29 cases); index 1% high and 3% (34 cases); dielectric constant κ 3% low and 37% (76 cases); Tauc gap 13% low and 23% (31 cases, and 1 with no value). Over amorphous materials of all sorts, they were 1% high and 2% for 50 bond lengths, and 1% high and 13% for 53 coordination numbers. No formation energy or thermal conductivity was compared.", "properties": {"density": {"bar": "met", "least_change_taken_as_resolved": "12%"}, "Young's modulus": {"bar": "missed, with an error in a change of 21% (23% among films), against a bar of 11% and 64% for predicting no change", "least_change_taken_as_resolved": "26%"}, "refractive index": {"bar": "missed, with an error in a change of 4.1% among films, against a bar of 3.5% and 19% for predicting no change", "least_change_taken_as_resolved": "7%"}, "dielectric constant κ": {"bar": "missed, with an error in a change of 37% (45% among films), against a bar of 15% and 90% for predicting no change", "least_change_taken_as_resolved": "57%"}, "Tauc gap": {"bar": "missed, with an error in a change of 23%, against a bar of 9% and 39% for predicting no change", "least_change_taken_as_resolved": "26%"}, "mean bond length": {"bar": "missed, with an error in a change of 2.7% among films, against a bar of 2% and 22% for predicting no change", "least_change_taken_as_resolved": "4%"}, "mean coordination number": {"bar": "missed, with an error in a change of 13% (15% among films), against a bar of 10% and 69% for predicting no change", "least_change_taken_as_resolved": "17%"}}}, "density_g_per_cm3": {"mean": 8.717, "standard_error": 0.149, "cells": 6}, "youngs_modulus_gpa": {"mean": 140.139, "standard_error": 5.222, "cells": 6}, "refractive_index": {"mean": 2.042, "standard_error": 0.024, "cells": 4}, "static_dielectric_constant": {"mean": 18.043, "standard_error": 1.995, "cells": 4}, "tauc_gap_ev": {"mean": 5.463, "standard_error": 0.062, "cells": 4}, "mean_coordination": {"mean": 6.361, "standard_error": 0.098, "cells": 6}, "mean_bond_length_angstrom": {"mean": 2.181, "standard_error": 0.006, "cells": 6}, "formation_energy_ev_per_atom": {"mean": -3.778, "standard_error": 0.008, "cells": 6}, "reuss_lower_bound_on_youngs_modulus_gpa": 129.277, "neighbours": {"Hf": {"O": {"number": 6.184, "median_distance_angstrom": 2.098}}, "Lu": {"O": {"number": 6.492, "median_distance_angstrom": 2.252}}, "O": {"Hf": {"number": 1.85, "median_distance_angstrom": 2.098}, "Lu": {"number": 1.108, "median_distance_angstrom": 2.252}, "Y": {"number": 0.648, "median_distance_angstrom": 2.297}}, "Y": {"O": {"number": 6.676, "median_distance_angstrom": 2.297}}}, "spectrum": {"note": "Near and below the gap it includes the defect states that so fast a quench leaves.", "photon_energy_ev": [4.5, 5.0, 5.5, 6.0, 6.5, 7.0, 7.5, 8.0, 8.5], "epsilon_2": [0.0, 0.002, 0.043, 0.357, 1.18, 2.488, 3.721, 4.548, 5.039]}, "notes_on_the_results": {"remarks": ["HSE06's highest filled and lowest empty levels at Γ, which may be a defect's, lie 5.21, 4.89, 5.42, 5.37 eV apart in the cells. It puts the six levels on each side of the gap 1.16 eV further apart, on average, than r²SCAN does.", "Tauc's line is fitted to the cells' mean r²SCAN spectrum of independent electrons, raised by that much, where α is 30,000 to 200,000 cm⁻¹. α first reaches 10,000 cm⁻¹ at 5.65 eV and 100,000 cm⁻¹ at 6.35 eV.", "The cells' own indices are 1.998, 2.045, 2.108, 2.016, and those cells' mean density is 8.748 g/cm³."]}, "run_times": ["melt and quench on the learned potential PET-MAD-S 1.6 (with VASP's single points, to correct its pressure), 6 runs (97 to 102 atoms): 6,865 to 13,075 s each on 4 vCPUs (AMD EPYC).", "r²SCAN+rVV10 relaxation in VASP, 6 runs (97 to 102 atoms): 1,519 to 4,811 s each on 16 vCPUs (AMD EPYC, Intel Xeon).", "r²SCAN response to a field in VASP, 4 runs (97 to 102 atoms): 1,774 to 4,717 s each on 16 vCPUs (AMD EPYC, Intel Xeon).", "r²SCAN+rVV10 force constants in VASP, 4 runs (97 to 102 atoms): 1,104 to 1,655 s each on 16 vCPUs (AMD EPYC, Intel Xeon).", "r²SCAN+rVV10 elastic constants in VASP, 6 runs (97 to 102 atoms): 1,564 to 3,390 s each on 16 vCPUs (AMD EPYC, Intel Xeon).", "HSE06 levels in VASP, 4 runs (97 to 102 atoms): 650 to 951 s each on 16 vCPUs (AMD EPYC).", "r²SCAN optical spectrum in VASP, 4 runs (97 to 102 atoms): 1,102 to 2,436 s each on 16 vCPUs (AMD EPYC, Intel Xeon)."]}